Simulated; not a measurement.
{"formula": "Nb2Pd9Sb", "space_group": "P4/mmm", "property": "optical response and colour of a metal", "method": {"name": "r²SCAN", "program": "dft", "known_error": "In our tests on 21 metals, its reflectance near 633 nm missed the measured one by 4 percentage points in the median, but by 19 to 28 in copper, TiN and AuAl₂, and in an earlier test by 38 in VN."}, "notes": ["The spectrum is that of independent particles, without local fields or spin–orbit coupling. The free electrons' damping isn't calculated, but taken as 0.1 eV. The transitions between bands are smeared by 0.1 eV, and their lifetimes, which would smooth peaks and dips, are left out.", "A reflectance is a flat surface's at normal incidence, and the colour is that of its mirror reflection in daylight. They and ε are means over polarisations. The film is free-standing and has that mean ε, and the sunlight is AM1.5G. The sphere is far smaller than the wavelength, and a value for a range is a mean over photon energy. The dip is the lowest clear local minimum from 390 to 750 nm, and its place is only rough.", "The lowest plasmon is taken as the first energy at which ε₁ rises through zero with an ε₂ under 2, or under 5 if that zero is sharp. The strongest peak of energy loss can lie far higher. Over 8 eV ε₁ often grazes zero, so the plasmon can be many eV wide, and another zero could have counted. Its energy hasn't been tested against measurement."], "values": {"unscreened_plasma_energy_of_free_electrons_eV": 2.61, "least_unscreened_plasma_energy_over_polarisations_eV": 1.87, "polarisation_of_plasmon_and_onset": "across c", "lowest_plasmon_eV": 20.57, "interband_onset_eV": null, "reflectance_percent": {"450 nm": 57, "550 nm": 61, "633 nm": 62, "650 nm": 61}, "permittivity_at_633_nm": {"ε1": 2.1, "ε2": 36}, "dip_in_reflectance": {"wavelength_nm": 470, "reflectance_percent": 56}, "interband_ε2": {"0.5 eV": 51, "0.75 eV": 63, "1 eV": 40, "1.25 eV": 41, "1.5 eV": 42, "2 eV": 35, "3 eV": 24, "5 eV": 7.6}, "colour_CIELAB": {"L*": 82, "a*": 1, "b*": 3, "C*": 3}, "sunlight_absorbed_by_an_opaque_piece_percent": 39, "daylight_through_a_10_nm_film_percent": 14, "width_of_hyperbolic_range_eV": 0.0, "absorption_of_a_small_sphere_in_water_um2_per_um3": {"400 to 700 nm": 9.8, "700 to 1350 nm": 3.1}, "mean_interband_ε2_from_800_to_2500_nm": 48}, "structure": {"cell": {"a": 3.958, "c": 12.036}, "sites": [["Nb", "2g", 0, 0, 0.3313], ["Pd", "1c", 0.5, 0.5, 0], ["Pd", "2e", 0, 0.5, 0.5], ["Pd", "2h", 0.5, 0.5, 0.3409], ["Pd", "4i", 0, 0.5, 0.1802], ["Sb", "1a", 0, 0, 0]], "relaxed_in": "r²SCAN", "starting_structure": "a calculated one from the Alexandria database"}, "ground_state": {"method": "r²SCAN", "program": "dft", "energy_above_hull_meV_per_atom": 63, "magnetic_order": "none"}, "notes_on_the_results": {"notes": ["The free electrons' plasma energy is 2.61 eV (2.9 across c and 1.9 along c). The plasmon is given for light polarised across c, where the crystal conducts best. That polarisation's ε₁ first rises through zero at 0.36 eV, but with an ε₂ of 56 that is too damped to count as a plasmon. The lowest zero that is sharp, or has little loss, is the plasmon at 20.57 eV.", "Up to 8 eV, the mean ε₂ of the transitions between bands has a local peak of 63 at 0.7 eV. For light polarised across c, the ε₂ of the transitions between bands is already over 1 at 0.3 eV, the lowest energy that is looked at, so no onset is given. A clear window, in which it stays under 1 just above the plasmon, is looked for only where the plasmon lies under 5 eV.", "At 633 nm, depending on the polarisation, it reflects 63% across c and 59% along c, a contrast of 4 points.", "The absorption of a small sphere of it in water has no strong, clear peak between 0.5 and 5 eV, but rises to 70 μm² per μm³ by 5 eV. The sphere's plasmon needs ε₁ near −3.5 and a small ε₂.", "From 2.39 eV to 2.65 eV, ε₁ is negative for one polarisation and positive for another, and that is the widest of several such stretches. But to count as hyperbolic it has to be larger in size than ε₂ in both, and no such range is 0.05 eV wide. Within that stretch it comes nearest at 2.52 eV, where ε is −2.0 + 23i across c and 1.3 + 25i along c."]}, "run_times": {"this_property": ["r²SCAN single point with independent-particle optics (12 atoms, 324 k-points, 162-point k-mesh for the optics, 214 bands, k·p interpolation between the k-points): 5.1 min on 4 vCPUs (Intel Xeon)."]}}